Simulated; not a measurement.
{"formula": "Y3CoAg", "space_group": "P-1", "property": "orbital make-up of the electronic states", "method": {"name": "r²SCAN, with Löwdin's projections of the states", "program": "our DFT code", "known_error": "In our tests on 61 crystals, our DFT code and VASP agreed within 0.05 eV on a centre and 1 point on a share nine times in ten, but another choice of orbitals often changes a share by 10 to 60% of itself, and typically moves a centre by 0.1 eV, or by 0.3 for an early metal's d and 0.7 for a metal's p."}, "notes": ["Our DFT code projects the states on free atoms' orbitals, made orthogonal by Löwdin's method, and our own script averages over energy, so counts and shares are approximate.", "A shell's centre is the mean energy of the middle 80% of its filled states, over all its element's atoms, and its marks are the means around their 10% and 90% points. Its count includes its share of the bonds, so a formally empty shell has one too.", "Energies are from the Fermi level, and states are counted down to −12 eV, or −17 for Y 4d. A shell may have gaps between its marks, so its centre is a mean and needn't be a level. Weight in a distant band can pull a mark far out, and the centre too.", "Densities of states are of both spins, and are converged to about 5%, except beside narrow peaks and in dips. Those at the Fermi level are averaged over about 0.1 eV, so beside a steep edge they take in its tail.", "The rest of the states lies in shells that aren't named, such as most elements' outer s, or in no orbital, as between the atoms. Most metals' empty p shells aren't projected on, so their neighbours' counts and shares take in part of that weight.", "The d shell of Y is wide enough to take in part of the neighbours' states, so its weight in the filled states and at the Fermi level can be too high.", "The remaining notes are on the crystal's structure and ground state.", "r²SCAN puts the magnetic metals Cr, Fe and Co too low in energy beside many of their compounds, so one that has been made can seem unstable, most of all where that element is among its competing phases.", "r²SCAN can give a metal moments that are too large, or that the real one lacks, and can choose the wrong order."], "caution": "The crystal's structure or ground state is in some doubt; see the notes after the results.", "structure": {"cell": {"a": 5.649, "b": 6.306, "c": 8, "alpha": 73.28, "beta": 82.89, "gamma": 65.66}, "sites": [["Y", "2i", 0.0316, 0.1671, 0.1334], ["Y", "2i", 0.3761, 0.4698, 0.2237], ["Y", "2i", 0.3162, 0.1993, 0.6737], ["Co", "2i", 0.459, 0.8474, 0.9856], ["Ag", "2i", 0.1754, 0.7648, 0.5029]], "relaxed_in": "r²SCAN", "starting_structure": "a calculated one from the Alexandria database"}, "values": {"filled_shells": {"Y 4d": {"electrons_per_atom": 2.1, "centre_eV": -1.54, "lower_mark_eV": -3.8, "upper_mark_eV": -0.2}, "Co 3d": {"electrons_per_atom": 7.9, "centre_eV": -2.09, "lower_mark_eV": -3.2, "upper_mark_eV": -0.9}, "Ag 4d": {"electrons_per_atom": 9.7, "centre_eV": -5.17, "lower_mark_eV": -5.6, "upper_mark_eV": -4.7}}, "states_at_the_fermi_level_per_eV_per_atom": 0.8, "mean_states_per_eV_per_atom_in_ranges_from_the_fermi_level": {"−1.5 to 0 eV": 0.83, "−0.3 to 0 eV": 0.77, "0 to 0.3 eV": 0.93, "0 to 1.5 eV": 1.1}, "shares_at_the_fermi_level_percent": {"Y 4d": 66, "Co 3d": 14, "Ag 4d": 1, "the rest": 19}, "states_at_the_fermi_level_per_eV_per_atom_of_its_element": {"Y 4d": 0.88, "Co 3d": 0.54, "Ag 4d": 0.05}}, "ground_state": {"method": "r²SCAN", "program": "our DFT code", "energy_above_hull_meV_per_atom": 64, "magnetic_order": "antiferromagnetic"}, "notes_on_the_results": {"notes": ["Within 1.5 eV of the Fermi level the density of states, per eV and atom and averaged over about 0.1 eV, is highest (1.29) at +0.70 eV. Within 1.5 eV of the Fermi level it is lowest (0.72) at −0.90 eV.", "The remaining notes are on the crystal's structure and ground state.", "The crystal's relaxation moved far from the starting structure."]}, "run_times": {"this_property": ["Our DFT code, r²SCAN single point with density of states, 3 runs (20 atoms, 704-point k-mesh for the density of states, spin-polarised): from 6.4 min (96 k-points) to 23 min (441 k-points) on 16 vCPUs (AMD EPYC), summing to 37 min."]}}